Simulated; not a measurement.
{"formula": "C12H12AgN3O3S", "space_group": "P-1", "property": "effective masses", "method": {"name": "r²SCAN+rVV10 without spin–orbit coupling or phonons, as the bare bands' conductivity masses, averaged over each edge's carriers at 300 K", "program": "The DFT code and BoltzTraP2 26.3.1"}, "notes": ["A carrier's mass is the harmonic mean over directions.", "The distance to the next band is the least at one k-point, among the states within 0.1 eV of the edge.", "A density-of-states mass gives the effective density of states at 300 K, and can lie under the conductivity mass where a band isn't parabolic.", "Values are capped at 50 mₑ. A heavier mass is only rough, and the interpolation's noise can make it far too light.", "Coordinates of k are in the reciprocal axes of the conventional cell.", "The remaining notes are on the crystal's structure and ground state.", "r²SCAN+rVV10 puts Cu's and Ag's filled d levels too high, so such a compound's gap is typically 0.6 to 1.1 eV too narrow, and can close."], "caution": "Some of these results are doubtful; see the notes after them.", "values": {"electron_mass_mₑ": 6.5, "electron_masses_by_direction_mₑ": {"at 9° from [1−11]": 2.9, "at 23° from [1−1−1]": 12, "at 28° from [11−1]": 28}, "electron_density_of_states_mass_mₑ": 9.2, "effective_density_of_conduction_states_at_300_K_per_cm3": 7e+20, "conduction_bottom_at": "zone-boundary point k = (0.5, 0.5, 0)", "distance_to_the_next_conduction_band_eV": 0.01, "hole_mass_mₑ": "over 50", "hole_masses_by_direction_mₑ": {"at 16° from b": 31, "at 10° from [1−1−1]": "over 50", "at 26° from [1−11]": "over 50"}, "hole_density_of_states_mass_mₑ": 16, "effective_density_of_valence_states_at_300_K_per_cm3": 1.6e+21, "valence_top_at": "zone-boundary point k = (0, 0, 0.5)", "distance_to_the_next_valence_band_eV": 0.0}, "structure": {"cell": {"a": 7.502, "b": 7.843, "c": 12.008, "alpha": 88.41, "beta": 77.82, "gamma": 69.57}, "sites": [["Ag", "2i", 0.2225, 0.3275, 0.2208], ["C", "2i", 0.061, 0.7717, 0.9043], ["C", "2i", 0.0827, 0.7646, 0.1006], ["C", "2i", 0.0928, 0.267, 0.8747], ["C", "2i", 0.0884, 0.7844, 0.5848], ["C", "2i", 0.1436, 0.4785, 0.5752], ["C", "2i", 0.1611, 0.7827, 0.9869], ["C", "2i", 0.1838, 0.2754, 0.9624], ["C", "2i", 0.1847, 0.7749, 0.1932], ["C", "2i", 0.225, 0.7711, 0.4844], ["C", "2i", 0.2824, 0.4521, 0.475], ["C", "2i", 0.3232, 0.6015, 0.4267], ["C", "2i", 0.4696, 0.5806, 0.3176], ["O", "2i", 0.3597, 0.0881, 0.6305], ["O", "2i", 0.386, 0.0372, 0.2964], ["O", "2i", 0.3798, 0.8529, 0.7337], ["N", "2i", 0.0457, 0.6417, 0.6298], ["N", "2i", 0.1092, 0.256, 0.0716], ["N", "2i", 0.4489, 0.9682, 0.689], ["H", "2i", 0.0102, 0.9145, 0.6315], ["H", "2i", 0.0852, 0.7998, 0.2766], ["H", "2i", 0.1183, 0.788, 0.8157], ["H", "2i", 0.109, 0.3638, 0.6129], ["H", "2i", 0.1601, 0.2813, 0.7875], ["H", "2i", 0.2508, 0.8799, 0.1798], ["H", "2i", 0.2583, 0.8898, 0.4527], ["H", "2i", 0.2969, 0.8081, 0.9616], ["H", "2i", 0.3206, 0.3, 0.9452], ["H", "2i", 0.3581, 0.3161, 0.4361], ["H", "2i", 0.4065, 0.5458, 0.6864], ["H", "2i", 0.5185, 0.6968, 0.3073], ["S", "2i", 0.3808, 0.555, 0.1906]], "relaxed_in": "r²SCAN+rVV10", "starting_structure": "a measured one from the Crystallography Open Database"}, "ground_state": {"method": "r²SCAN+rVV10", "program": "dft", "energy_above_hull_meV_per_atom": 352, "magnetic_order": "none"}, "notes_on_the_results": {"notes": ["Holes, whose edge lies at the zone-boundary point k = (0, 0, 0.5): 31.3 mₑ at 16° from b, 56 at 10° from [1−1−1] and 220 at 26° from [1−11], with a harmonic mean of 55. Their density-of-states mass, with all bands and valleys, is 16.1 mₑ. At the edge's own wavevector, the next band lies 0.08 eV lower. Among the states within 0.1 eV of the edge, that vertical distance falls to zero.", "HSE06 puts the conduction bottom at zone-boundary point k = (0, 0.5, −0.5), so the electrons' masses may differ from these.", "HSE06 puts the valence top at zone-boundary point k = (0, 0.5, −0.5), so the holes' masses may differ from these.", "The remaining notes are on the crystal's structure and ground state.", "Its volume ends 7% smaller than in the measured structure from which it began. The calculation leaves out thermal and zero-point expansion."], "on_the_method": {"known_error": "We have no test on bands as narrow as its electrons' and holes', whose masses depend strongly on the functional, and whose real carriers often hop as small polarons."}}, "run_times": {"this_property": ["r²SCAN+rVV10 single point with band energies, 6 runs (64 atoms, 18 k-points): from 10 s (bands at 1 k-point) to 77 s (bands at 301 k-points) on 16 vCPUs (AMD EPYC), summing to 4.6 min.", "BoltzTraP2, band interpolation and Boltzmann transport (64 atoms, 10 bands, 580 irreducible k-points): 5 s on 4 vCPUs (AMD EPYC).", "Together these used 74 vCPU-minutes."]}}